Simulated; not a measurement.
{"formula": "CuSbOTe", "space_group": "Pbcm", "property": "relaxed structure and formation energy", "method": {"name": "r²SCAN", "program": "our DFT code", "known_error": "On compounds other than oxides and halides in our tests, it missed measured formation enthalpies by 0.06 eV per atom and volumes by 1.6% on average. Its competing phases and elements may have used any of our builds. Put on one zero, their energies agreed within 0.13 meV per atom in nine of ten, but about one magnetic run in fifty ended in another state."}, "notes": ["A learned potential took the relaxation's first steps, and DFT finished it. No distortion of lower symmetry was looked for, except any that an order of spins or orbitals brings, so the crystal may be unstable against one.", "The values with spin–orbit coupling rest on a further run, with no atom moved. All the others leave it out. In our tests on six compounds, our DFT code and VASP differed by 0.01 eV per atom on average in the coupling's effect on the formation energy.", "The hull is built from a list of measured and predicted phases of these elements, in the same method. Most of those were relaxed by a learned potential and then loosely by DFT, which in a few left the potential's cell as it was.", "In our tests the cohesive energies of 22 transition metals missed by 0.4 eV per atom on average, and a compound carries its elements' errors in proportion.", "A label such as Sb1 counts that element's sites, in the structure's order.", "The formation energy is relative to fcc Cu, rhombohedral Sb, O₂ molecules and trigonal Te.", "Our list of phases has no other structure of this formula, so none was compared.", "r²SCAN puts Cu's and Ag's filled d levels too high, so such a compound's gap is typically 0.6 to 1.1 eV too narrow, and can close."], "caution": "Some of these results are doubtful; see the notes after them.", "values": {"formation_energy_eV_per_atom": -0.528, "energy_above_hull_meV_per_atom": 112, "cohesive_energy_eV_per_atom": 3.42, "band_gap_eV": 0.0, "states_at_fermi_level_per_eV_per_atom": 0.04, "unenhanced_sommerfeld_coefficient_mJ_per_K2_per_mol_of_atoms": 0.09, "density_g_per_cm3": 6.85, "volume_Å3_per_atom": 19.93, "magnetic_order": "none", "formation_energy_with_spin_orbit_eV_per_atom": -0.516, "band_gap_with_spin_orbit_eV": 0.0, "states_at_fermi_level_with_spin_orbit_per_eV_per_atom": 0.05, "dimensions_of_bonding": 3, "is_polar": false, "nearest_neighbours_Å": {"Sb–O": 2.1, "Cu–Te": 2.59}, "neighbours": {"Cu": "4 Te (2 at 2.59, 1 at 2.62 and 1 at 2.85 Å) and 4 Cu (1 at 2.62, 2 at 2.89 and 1 at 2.94 Å) [CuTe₄ tetrahedron, uneven bonds, angles 95 to 120°]", "Sb1": "4 O (2 at 2.10 and 2 at 2.24 Å), 2 Sb at 3.47 Å and 2 Te at 3.57 Å [2 more Te at 3.69 Å]", "Sb2": "2 O at 2.13 Å (91° apart) and 3 Te (1 at 2.92 and 2 at 3.28 Å) [2 more O at 3.21 Å]", "O": "3 Sb (1 at 2.10, 1 at 2.13 and 1 at 2.24 Å)", "Te1": "4 Cu (2 at 2.59 and 2 at 2.62 Å) and 2 Sb at 3.28 Å", "Te2": "4 Cu (2 at 2.59 and 2 at 2.85 Å) and 3 Sb (1 at 2.92 and 2 at 3.57 Å)"}, "shortest_distances_of_other_pairs_Å": {"Cu–Sb": 3.82}, "lowest_mixture_of_other_formulas": [{"formula": "Sb2O3", "space_group": "Fd-3m", "share_of_atoms": 0.417, "formation_energy_eV_per_atom": -1.406, "structure_is_from": "the Materials Project"}, {"formula": "Cu7Te4", "space_group": "P-3m1", "share_of_atoms": 0.367, "formation_energy_eV_per_atom": -0.081, "structure_is_from": "OQMD"}, {"formula": "Sb2Te3", "space_group": "R-3m", "share_of_atoms": 0.167, "formation_energy_eV_per_atom": -0.126, "structure_is_from": "the Materials Project"}, {"formula": "CuSbTe", "space_group": "Pnma", "share_of_atoms": 0.05, "formation_energy_eV_per_atom": -0.081, "structure_is_by_analogy": true}], "energy_above_that_mixture_meV_per_atom": 112}, "structure": {"cell": {"a": 9.991, "b": 5.767, "c": 11.07}, "sites": [["Cu", "8e", 0.0081, 0.022, 0.1174], ["Sb", "4c", 0.4035, 0.25, 0], ["Sb", "4d", 0.3434, 0.8298, 0.25], ["O", "8e", 0.4751, 0.547, 0.6128], ["Te", "4c", 0.8271, 0.25, 0], ["Te", "4d", 0.178, 0.2466, 0.25]], "relaxed_in": "r²SCAN", "before_relaxation": {"source": "a calculated one from the Open Quantum Materials Database", "space_group": "Pbcm", "cell": {"a": 9.768, "b": 5.723, "c": 11.155}, "sites": [["Cu", "8e", 0.0053, 0.0143, 0.1195], ["Sb", "4c", 0.3946, 0.25, 0], ["Sb", "4d", 0.3498, 0.8213, 0.25], ["O", "8e", 0.4816, 0.5362, 0.6158], ["Te", "4c", 0.8218, 0.25, 0], ["Te", "4d", 0.1824, 0.2496, 0.25]]}}, "notes_on_the_results": {"notes": ["The states at the Fermi level are averaged over about 0.1 eV. Its bands overlap so little that this average may be what gives it most of them, so they and the Sommerfeld coefficient are only rough.", "Through its 4 Te, Cu shares edges with 4 Cu and 1 Sb, and corners with 4 Cu (Cu–Te–Cu 91 to 102°) and 8 Sb. Through its 4 O and 2 Te, Sb1 shares edges with 4 Sb, and corners with 8 Cu and 4 Sb (Sb–O/Te–Sb 102 to 127°). Through its 2 O and 3 Te, Sb2 shares edges with 2 Cu and 2 Sb, and corners with 8 Cu and 4 Sb (Sb–O/Te–Sb 117 to 127°).", "No lower state came from starting with parallel spins.", "Any gap is under 0.05 eV, as the valence and conduction bands touch or nearly do. They are at most 0.03 eV apart.", "With spin–orbit coupling it has no gap, as the valence and conduction bands touch."]}, "run_times": {"relaxation_and_ground_state": ["The learned potential PET-MAD, first guess at the structure, which DFT may not use (32 atoms): 18 s on 4 vCPUs (AMD EPYC).", "Our DFT code, r²SCAN single point (32 atoms, 16 k-points, spin-polarised): 49 s on 4 vCPUs (Intel Xeon).", "Our DFT code, r²SCAN single point, 4 runs (32 atoms): from 20 s (54 k-points, light settings) to 33 s (160 k-points) on 16 vCPUs (Intel Xeon), summing to 97 s.", "Our DFT code, r²SCAN relaxation (32 atoms, 60 k-points, 7 steps): 26 s on 16 vCPUs (AMD EPYC).", "Our DFT code, r²SCAN single point with band energies, 2 runs (32 atoms, 72 k-points): 54 s (bands at 21 k-points) and 98 s (bands at 103 k-points) on 16 vCPUs (Intel Xeon).", "Our DFT code, r²SCAN single point with density of states (32 atoms, 45 k-points, 360-point k-mesh for the density of states): 83 s on 16 vCPUs (Intel Xeon).", "Our DFT code, r²SCAN+SOC single point with density of states (32 atoms, 45 k-points, 360-point k-mesh for the density of states): 52 min on 16 vCPUs (Intel Xeon).", "Our DFT code, r²SCAN+SOC single point with band energies (32 atoms, 45 k-points, bands at 14 k-points): 86 s on 16 vCPUs (Intel Xeon).", "Together these used 16 vCPU-hours."]}}